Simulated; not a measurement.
{"material": "amorphous SiO₂/largely crystalline HfO₂ with an oxide layer of Hg, at 3.6×10¹⁴ cations/cm²", "family": "thinner and thicker dipole layers between amorphous silica and largely crystalline hafnia", "design": {"dopant": "Hg", "codopant": null, "share": 50, "cations": 4}, "added_cations_1e14_per_cm2": {"Hg": 3.63}, "method": "Learned potentials made this structure. NEP89 quenched the two films, and PET-MAD relaxed them, and then, with every mass set to 25 u, melted the middle of the stack at 5000 K, held it at 3200 K for 4.5 ps, cooled it to 1400 K in 9 ps and then to 100 K, and relaxed it. r²SCAN at 500 eV (PAW, Γ point, dipole correction) then relaxed it for up to 12 steps, towards 0.12 eV/Å. Atoms tagged 0 stayed where the potentials put them, and those tagged 2 moved as one body. The undoped stacks' and crystalline oxides' values were calculated beforehand in the DFT code, with the same PAW files. A threshold shift is the vacuum step of a blank, which is the same stack with a layer of HfO₂, less this stack's. The blank's layer has as many cations as this one. What HSE06 adds to the blank is taken from a blank with eight. No cell was tested for whether bonds still join the silica to the hafnia.", "check_against_measurements": "At this dose the method failed its check. With La, Al and Y, mean shifts from the blank were 0.165 V off, where predicting no shift gives 0.166, though the three came out in the measured order. From the stack with no layer, which wasn't the check's zero, they were 0.05 V off. The measured values were interpolated or scaled from other doses, and the other elements and quantities are unchecked at this one. No measured shift was compared for Hg.", "limits": "There is no silicon channel, gate metal or fixed charge, and the layer was put at the interface by hand. The potentials have no explicit long-range electrostatics. PET-MAD's energies favour large dipoles more than r²SCAN's do, so it probably exaggerates differences between layers. The slab's free faces can set its gap. The melt's height is fixed by an assumed volume for each oxide, which the added thickness mostly repeats.", "note": "This is one small glass. Its step scatters from glass to glass by 0.6 to 1.2 V, depending on the layer, so only the mean of many is a prediction. A state's shares are as the DFT code divides it among the atoms, and another division would give other shares.", "zero_of_the_shifts": "The blank only adds HfO₂ to HfO₂, which should shift nothing, yet its vacuum step lies 0.21 ± 0.05 V from that of the stack with no layer, for an unknown cause. So the zero of these shifts is unsure by about that much, and those from the blank were mostly more negative than the measured ones.", "threshold_shift_of_all_cells_V": {"mean": -0.625, "standard_error": 0.087, "cells": 96, "mean_from_the_stack_with_no_layer": -0.365}, "r2SCAN": {"vacuum_step_hafnia_less_silica_eV": 0.324, "slab_gap_eV": 2.519, "highest_filled_state_shares": {"O": 0.87, "Si": 0.0, "Hf": 0.04, "Hg": 0.09}, "lowest_empty_state_shares": {"O": 0.54, "Si": 0.07, "Hf": 0.01, "Hg": 0.38}, "threshold_shift_V": -1.746, "largest_force_left_eV_per_angstrom": 0.107, "dopants": {"Hg": {"effective_coordination_number": 2.54, "oxygen_bond_angstrom": 2.068, "share_of_its_oxygens_on_Si": 0.64, "share_of_its_oxygens_on_Hf": 0.55}}, "Si_O_Si_bridges": 40, "oxygens_on_one_Si": 16, "O_O_bonds": 0}, "HSE06_on_that_structure": {"vacuum_step_hafnia_less_silica_eV": 0.34, "slab_gap_eV": 3.625}, "structure_from_the_learned_potentials": {"cell_angstrom": [10.5, 10.5, 28.0], "elements": "O Si Si Si O O O Si O O O O O O O Si O O Si Si O O Si O O Si O O Si O Si O Si O Si O O O Si O O O O O Si Si O O O Si O O O O Si O O Si O O O O O Si O Si O Si Si Si O O O O Hf O O O Hf Hf O Hf O Hf Hf O O Hf O O O O Hf O O O O Hf Hf O O O Hf O O Hf O O O O Hf O Hf Hf O O Hf Hf Hf O O O O O O O O O Hf O O Hf Hf Hf Hf O O O O Hf O O O O O O Hg Hg O O Hg Hg", "tags": "00010101100101010011101101110001011110000001000010010101011110101100010112121211111222221212111212222222112122211212121121221211112122121122211111111111", "positions_angstrom": [[7.743, 0.365, 5.647], [9.655, 6.299, 8.266], [7.18, 1.645, 6.522], [8.051, 5.489, 10.556], [1.966, 5.513, 5.849], [2.39, 3.411, 9.728], [10.245, 7.582, 7.481], [2.31, 9.76, 10.457], [2.468, 0.87, 10.674], [6.762, 8.245, 5.452], [7.498, 1.3, 8.1], [6.947, 1.347, 11.958], [8.402, 5.485, 7.615], [7.435, 4.197, 9.824], [0.429, 5.288, 8.187], [9.675, 8.866, 15.146], [3.124, 0.401, 6.873], [3.268, 7.054, 7.611], [10.189, 9.12, 12.333], [3.482, 4.32, 12.783], [4.798, 4.723, 11.834], [9.973, 4.476, 5.895], [5.215, 6.172, 11.298], [4.641, 7.256, 12.354], [5.882, 6.712, 7.44], [9.954, 6.012, 15.818], [6.867, 6.38, 11.297], [7.474, 10.053, 10.087], [1.796, 0.036, 7.743], [5.55, 1.588, 6.322], [4.544, 6.226, 8.198], [0.973, 9.282, 11.297], [3.195, 3.532, 8.29], [9.084, 6.48, 9.76], [4.118, 9.383, 15.349], [2.959, 10.416, 15.665], [2.294, 5.274, 12.279], [1.057, 1.199, 8.638], [6.973, 10.341, 8.649], [4.412, 6.795, 5.313], [4.245, 4.676, 7.815], [9.366, 8.758, 5.461], [4.045, 2.17, 8.398], [3.286, 2.727, 12.612], [7.913, 9.271, 6.041], [8.308, 4.665, 6.218], [7.144, 5.593, 5.414], [2.264, 9.379, 8.789], [6.332, 9.221, 12.131], [2.872, 6.86, 6.033], [5.365, 10.351, 8.291], [4.705, 6.435, 9.789], [7.734, 9.245, 7.69], [3.708, 9.264, 11.152], [6.051, 6.814, 5.828], [0.222, 2.32, 10.882], [7.751, 3.126, 6.192], [7.426, 10.339, 11.67], [0.101, 9.413, 13.907], [4.462, 9.564, 13.757], [0.049, 7.57, 15.781], [1.903, 3.441, 7.278], [8.832, 5.03, 11.929], [0.908, 4.65, 6.755], [9.561, 5.541, 14.356], [4.75, 8.875, 12.339], [0.64, 10.018, 6.772], [0.274, 8.526, 6.281], [4.538, 0.976, 7.44], [1.532, 2.016, 9.994], [1.712, 7.989, 5.643], [9.309, 9.849, 16.376], [8.815, 4.179, 18.913], [2.279, 5.822, 20.866], [9.943, 2.382, 18.492], [10.252, 2.327, 20.659], [8.713, 5.738, 16.818], [2.28, 9.323, 20.869], [4.839, 2.262, 18.528], [4.768, 5.88, 18.573], [6.157, 2.474, 17.026], [9.902, 5.932, 18.661], [1.25, 9.306, 17.352], [3.745, 9.321, 22.266], [6.41, 0.578, 21.164], [7.525, 2.33, 20.867], [4.997, 5.828, 20.682], [6.41, 7.576, 21.164], [3.587, 7.805, 15.45], [5.04, 0.575, 22.639], [3.657, 4.107, 18.897], [7.855, 4.078, 22.683], [9.993, 9.511, 18.494], [8.338, 8.174, 14.581], [0.889, 4.102, 19.015], [7.522, 9.328, 20.869], [8.966, 10.198, 12.112], [3.745, 2.321, 22.266], [9.002, 2.327, 22.247], [10.294, 7.577, 22.614], [7.854, 0.58, 22.682], [10.25, 5.826, 20.659], [3.744, 5.822, 22.264], [4.997, 9.327, 20.683], [1.124, 7.126, 18.901], [2.157, 0.721, 17.307], [2.597, 7.571, 22.682], [3.399, 2.417, 17.06], [2.597, 4.072, 22.682], [5.04, 7.573, 22.639], [1.165, 0.572, 21.147], [3.282, 5.69, 16.927], [2.048, 7.456, 17.174], [1.165, 4.072, 21.144], [5.344, 9.489, 16.439], [2.597, 0.571, 22.687], [7.423, 4.101, 17.415], [9.002, 5.826, 22.247], [2.212, 3.984, 17.494], [6.151, 4.142, 19.036], [10.295, 4.073, 22.615], [9.098, 7.734, 18.655], [10.292, 0.576, 22.615], [5.04, 4.075, 22.64], [6.069, 7.546, 19.043], [4.998, 2.328, 20.683], [3.692, 0.387, 18.546], [6.132, 0.55, 19.027], [5.114, 9.318, 18.537], [3.678, 7.798, 18.285], [2.28, 2.32, 20.868], [8.157, 6.628, 13.356], [1.164, 7.573, 21.144], [9.001, 9.326, 22.247], [4.787, 6.099, 15.262], [7.524, 5.827, 20.867], [0.893, 0.67, 19.026], [0.912, 2.367, 17.047], [7.855, 7.576, 22.681], [6.41, 4.077, 21.165], [10.25, 9.326, 20.659], [6.403, 6.208, 14.163], [8.89, 0.632, 18.656], [3.854, 4.688, 14.322], [9.53, 7.662, 12.207], [8.746, 2.728, 16.853], [8.9, 2.789, 10.151], [7.485, 0.703, 16.752], [5.863, 5.528, 16.86], [0.715, 5.487, 16.747], [0.372, 4.992, 12.072], [5.061, 1.922, 12.249]]}, "structure_after_r2SCAN": {"cell_angstrom": [10.5, 10.5, 28.0], "elements": "O Si Si Si O O O Si O O O O O O O Si O O Si Si O O Si O O Si O O Si O Si O Si O Si O O O Si O O O O O Si Si O O O Si O O O O Si O O Si O O O O O Si O Si O Si Si Si O O O O Hf O O O Hf Hf O Hf O Hf Hf O O Hf O O O O Hf O O O O Hf Hf O O O Hf O O Hf O O O O Hf O Hf Hf O O Hf Hf Hf O O O O O O O O O Hf O O Hf Hf Hf Hf O O O O Hf O O O O O O Hg Hg O O Hg Hg", "tags": "00010101100101010011101101110001011110000001000010010101011110101100010112121211111222221212111212222222112122211212121121221211112122121122211111111111", "positions_angstrom": [[7.743, 0.365, 5.647], [9.655, 6.299, 8.266], [7.18, 1.645, 6.522], [8.143, 5.427, 10.585], [1.966, 5.513, 5.849], [2.391, 3.393, 9.728], [10.245, 7.582, 7.481], [2.466, 9.722, 10.451], [2.63, 0.835, 10.604], [6.762, 8.245, 5.452], [7.498, 1.3, 8.1], [7.065, 1.061, 12.447], [8.402, 5.485, 7.615], [7.651, 4.084, 9.84], [0.429, 5.288, 8.187], [9.924, 8.871, 15.159], [3.124, 0.401, 6.873], [3.268, 7.054, 7.611], [10.379, 9.051, 12.325], [3.639, 4.222, 12.845], [4.872, 4.61, 11.788], [9.973, 4.476, 5.895], [5.264, 6.072, 11.274], [4.69, 7.149, 12.336], [5.882, 6.712, 7.44], [10.265, 6.032, 15.864], [6.896, 6.27, 11.204], [7.381, 10.269, 10.139], [1.796, 0.036, 7.743], [5.55, 1.588, 6.322], [4.544, 6.226, 8.198], [1.162, 9.232, 11.307], [3.195, 3.532, 8.29], [9.118, 6.466, 9.768], [4.426, 9.346, 15.349], [3.308, 10.43, 15.642], [2.405, 5.139, 12.386], [1.057, 1.199, 8.638], [6.973, 10.341, 8.649], [4.412, 6.795, 5.313], [4.245, 4.676, 7.815], [9.366, 8.758, 5.461], [4.045, 2.17, 8.398], [3.437, 2.622, 12.751], [7.913, 9.271, 6.041], [8.308, 4.665, 6.218], [7.144, 5.593, 5.414], [2.264, 9.379, 8.789], [6.517, 8.953, 12.048], [2.872, 6.86, 6.033], [5.365, 10.351, 8.291], [4.697, 6.394, 9.785], [7.734, 9.245, 7.69], [3.882, 9.23, 11.125], [6.051, 6.814, 5.828], [0.36, 2.135, 10.993], [7.751, 3.126, 6.192], [7.53, 10.199, 11.746], [0.268, 9.445, 13.873], [4.723, 9.488, 13.725], [0.322, 7.592, 15.754], [1.903, 3.441, 7.278], [8.938, 5.027, 11.966], [0.908, 4.65, 6.755], [9.791, 5.538, 14.417], [4.911, 8.754, 12.311], [0.64, 10.018, 6.772], [0.274, 8.526, 6.281], [4.538, 0.976, 7.44], [1.62, 1.952, 10.007], [1.712, 7.989, 5.643], [9.606, 9.865, 16.386], [9.182, 4.182, 18.96], [2.669, 5.814, 20.897], [10.331, 2.397, 18.525], [10.642, 2.319, 20.69], [9.037, 5.774, 16.876], [2.67, 9.314, 20.9], [5.24, 2.235, 18.559], [5.14, 5.876, 18.616], [6.574, 2.44, 17.044], [10.263, 5.94, 18.712], [1.597, 9.309, 17.338], [4.135, 9.313, 22.297], [6.8, 0.57, 21.195], [7.915, 2.321, 20.898], [5.387, 5.819, 20.713], [6.8, 7.568, 21.196], [3.862, 7.78, 15.457], [5.43, 0.567, 22.67], [4.03, 4.099, 18.93], [8.245, 4.07, 22.714], [10.378, 9.53, 18.548], [8.568, 8.183, 14.608], [1.264, 4.107, 19.036], [7.912, 9.32, 20.9], [9.112, 10.022, 11.956], [4.135, 2.313, 22.297], [9.392, 2.318, 22.278], [10.684, 7.569, 22.645], [8.244, 0.571, 22.713], [10.64, 5.818, 20.69], [4.134, 5.813, 22.295], [5.387, 9.319, 20.714], [1.497, 7.134, 18.947], [2.542, 0.716, 17.326], [2.987, 7.563, 22.714], [3.8, 2.408, 17.102], [2.987, 4.063, 22.713], [5.43, 7.565, 22.67], [1.555, 0.564, 21.178], [3.622, 5.69, 16.968], [2.396, 7.465, 17.225], [1.555, 4.063, 21.175], [5.644, 9.425, 16.432], [2.987, 0.563, 22.718], [7.806, 4.112, 17.458], [9.392, 5.817, 22.278], [2.596, 3.97, 17.534], [6.522, 4.122, 19.054], [10.685, 4.065, 22.646], [9.489, 7.748, 18.682], [10.682, 0.568, 22.646], [5.43, 4.067, 22.672], [6.436, 7.521, 19.057], [5.388, 2.32, 20.714], [4.077, 0.358, 18.545], [6.514, 0.53, 19.042], [5.496, 9.304, 18.556], [4.04, 7.792, 18.312], [2.67, 2.312, 20.9], [8.38, 6.613, 13.443], [1.554, 7.564, 21.176], [9.391, 9.318, 22.278], [5.034, 6.049, 15.317], [7.914, 5.819, 20.898], [1.297, 0.658, 19.049], [1.306, 2.356, 17.079], [8.245, 7.568, 22.712], [6.8, 4.069, 21.196], [10.64, 9.318, 20.69], [6.593, 6.21, 14.132], [9.284, 0.651, 18.676], [4.104, 4.649, 14.34], [9.8, 7.555, 12.252], [9.164, 2.789, 16.877], [9.129, 2.773, 10.26], [7.912, 0.76, 16.697], [6.19, 5.482, 16.858], [1.051, 5.522, 16.757], [0.48, 4.986, 12.143], [5.202, 1.742, 12.609]]}, "run_times": ["melt and quench of 2 cells with the learned potential PET-MAD, 64 runs (152 atoms): 1,968 to 5,319 s each on 4 vCPUs (AMD EPYC, Intel Xeon).", "r²SCAN relaxation, 122 runs (152 atoms): 125 to 1,780 s each on 16 vCPUs (AMD EPYC, Intel Xeon).", "HSE06 single point, 4 runs (152 atoms): 335 to 426 s each on 16 vCPUs (AMD EPYC)."]}